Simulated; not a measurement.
{"formula": "OsTe2", "space_group": "Pa-3", "property": "relaxed structure and ground state", "method": {"name": "r²SCAN+D4", "program": "dft", "in_general": "The crystal is relaxed with density functional theory in a plane-wave PAW code, using r²SCAN+D4, with spin. That is r²SCAN, a meta-GGA functional, with the D4 correction for dispersion forces. DFT starts from a learned potential's guess (PET-MAD or PET-OMat) where that lies near the starting structure, and from the starting structure too where the guess goes far. A few collinear magnetic orders are tried wherever a moment survives, and the relaxation keeps the starting symmetry unless such an order lowers it. All this is at 0 K, for perfectly ordered crystals, without zero-point energy, spin–orbit coupling or a Hubbard U. D4 adds an attraction between pairs of atoms, whose strength goes by their elements, their numbers of neighbours and their estimated charges, and a term for triples. For many elements the pairs' strength can change abruptly with the number of neighbours, which put steps of up to 40 meV per atom in the energies of their measured crystals as we scaled the cells. Such steps turned up with Be, Na, Mg, K, Ca, Cr, Mn, Fe, Co, Ni, Rb, Sr, Tc, Ru, Pd, In, Sn, Cs, Ba, Eu, Re, Os, Tl and Pb, though seldom with some of them. Smaller ones, of up to about 7 meV per atom, also turned up with some of the other elements, most often Mo and W."}, "notes": ["The dispersion term of r²SCAN+D4 can change abruptly with an atom's number of neighbours. As we scaled measured crystals' cells, this put steps of up to 13 meV per atom in the energies of some with Os. We didn't check this crystal or its elements' references for such a step. One could make its cell and energy wrong."], "structure": {"cell": {"a": 6.421}, "sites": [["Os", "4a", 0, 0, 0], ["Te", "8c", 0.3729, 0.3729, 0.3729]], "relaxed_in": "r²SCAN+D4", "starting_structure": "a measured one from the Crystallography Open Database", "before_relaxation": {"space_group": "Pa-3", "cell": {"a": 6.397}, "sites": [["Os", "4a", 0, 0, 0], ["Te", "8c", 0.3729, 0.3729, 0.3729]]}}, "values": {"volume_Å3_per_atom": 22.06, "density_g_per_cm3": 11.17, "formation_energy_eV_per_atom": -0.159, "band_gap_eV": 0.0, "magnetic_order": "none"}, "measured": ["Measured at an unlisted temperature: a = 6.397 Å (Stingl et al., Zeitschrift für Kristallographie 202, 163, 1992; COD 8104490). The relaxed volume is 1.1% larger. In the measured cell, the relaxed fractional coordinates put every atom within 0.01 Å of its measured place."], "notes_on_the_results": {"notes": ["Relaxed OsTe₂: space group Pa-3, 12 atoms in the primitive cell, 22.06 Å³ per atom, 11.17 g/cm³", "Neighbours: Os has 6 Te at 2.66 Å [OsTe₆ octahedron, angles 85 to 95°]. Te has 3 Os at 2.66 Å and 1 Te at 2.83 Å.", "Formation energy: −0.159 eV per atom, from hcp Os (space group P6_3/mmc) and trigonal Te (space group P3_121).", "Magnetism: no moments. No lower state came from starting with parallel spins.", "Band gap (r²SCAN+D4): none, or under 0.05 eV, as the valence and conduction bands touch or nearly do. They are at most 0.02 eV apart, and the search goes no further. The density of states at the Fermi level, averaged over about 0.1 eV, is under 0.02 per eV per atom."]}, "run_times": {"this_calculation": ["r²SCAN+D4 single point, 5 runs (12 atoms): from 6 s (128 k-points, light settings) to 14 s (432 k-points) on 4 vCPUs (AMD EPYC), summing to 51 s.", "r²SCAN+D4 relaxation (12 atoms, 128 k-points, 6 steps): 19 s on 4 vCPUs (AMD EPYC).", "r²SCAN+D4 single point with band energies, 2 runs (12 atoms, 250 k-points): 8 s (bands at 61 k-points) and 14 s (bands at 181 k-points) on 16 vCPUs (AMD EPYC).", "r²SCAN+D4 single point with band energies (12 atoms, 250 k-points, bands at 12 k-points): 14 s on 4 vCPUs (AMD EPYC).", "Together these used 11 vCPU-minutes."]}}